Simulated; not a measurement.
{"formula": "Mg2IrPd", "space_group": "P4/mmm", "property": "electric field gradients and quadrupole couplings", "method": {"name": "r²SCAN", "program": "our DFT code", "known_error": "These runs use's own PAW data, which differ from the ground state's."}, "notes": ["The gradients are for atoms at rest. Vzz is the tensor's principal value of largest size. A coupling is the size of eQVzz/h, for the isotope's tabulated quadrupole moment Q (Stone, IAEA, INDC(NDS)-0833, 2021).", "Spin–orbit coupling is left out, which can move the gradients at and beside Ir. In our tests it moved some heavy elements' by next to nothing, and Bi's in Bi₂Se₃ by over half."], "caution": "Some of these results are doubtful; see the notes after them.", "structure": {"cell": {"a": 3.13, "c": 6.191}, "sites": [["Mg", "2g", 0, 0, 0.241], ["Ir", "1c", 0.5, 0.5, 0], ["Pd", "1d", 0.5, 0.5, 0.5]], "relaxed_in": "r²SCAN", "starting_structure": "a calculated one from the Alexandria database"}, "values": {"sites": {"Mg": {"Vzz_1e21_V_per_m2": 0.25, "asymmetry": 0.0, "isotope": "25Mg", "quadrupole_coupling_size_MHz": 1.23, "highest_NQR_line_MHz": 0.368}, "Ir": {"Vzz_1e21_V_per_m2": 6.89, "asymmetry": 0.0, "Vzz_axis": "along c", "isotope": "191Ir", "quadrupole_coupling_size_MHz": 136, "highest_NQR_line_MHz": 68.0}, "Pd": {"Vzz_1e21_V_per_m2": -3.89, "asymmetry": 0.0, "isotope": "105Pd", "quadrupole_coupling_size_MHz": 62.2, "highest_NQR_line_MHz": 18.6}}}, "ground_state": {"method": "r²SCAN", "program": "our DFT code", "energy_above_hull_meV_per_atom": 17, "magnetic_order": "none"}, "notes_on_the_results": {"notes": ["By Löwdin's projections in our DFT code, Ir's d orbitals hold 8.66 electrons, and dxy + dx²−y² − (dxz + dyz)/2 − dz² is −0.06, with z along the axis of Vzz. These counts move charge from anions to cations, so they compare only between sites with like neighbours, and to about 0.03 electron. A positive imbalance makes Vzz more positive, but uneven p orbitals, which aren't counted, often outweigh it.", "The gradient at Pd is what is left of large parts that cancel. In our repeats of gradients over 0.3 × 10²¹ V/m² that passed our other checks, our DFT code's and VASP's sizes differed by over a quarter at 3 of 36 sites of Pd.", "The gradient at Ir is less sure than the known error says.", "At Mg and Pd, a coarser mesh of k-points may change the gradient by up to a quarter, or by 0.04 × 10²¹ V/m² where it is small.", "The remaining notes are on the crystal's structure and ground state.", "Spin–orbit coupling takes the ground state's density of states at the Fermi level from 0.28 to 0.36 per eV per atom."]}, "run_times": {"this_property": ["Our DFT code, r²SCAN single point with electric field gradients (4 atoms, 16,250 k-points): 68 s on 4 vCPUs (Intel Xeon).", "Our DFT code, r²SCAN single point with electric field gradients on a coarser k-mesh as a check (4 atoms, 6,084 k-points): 53 s on 4 vCPUs (Intel Xeon).", "Our DFT code, r²SCAN single point (4 atoms, 3,388 k-points): 19 s on 4 vCPUs (Intel Xeon).", "Together these used 9.3 vCPU-minutes."]}}